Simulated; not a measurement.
{"fragment": "SiH2I2", "formula": "SiH2I2", "covered_by": "(EtCp)*, 3 in the cell, or 1.9 a nm²", "abbreviations": {"EtCp": "ethylcyclopentadienyl, C7H9"}, "face": "NiSi(111)", "about": "Part of a network of reactions for the thermal atomic layer deposition of NiSi on itself. The slab was cut from the crystal at rev-vdW-DF2's lattice (a = 5.156, b = 3.364, c = 5.600 Å), and is 8.2 Å thick, with its lowest 57% of atoms held and Ni and Si outermost. In rev-vdW-DF2 it had the lowest surface energy, by only 1 to 3%, of 39 endings of 9 low-index faces that aren't polar, each in its smallest cell, at chemical potentials midway between those of the film's equilibria with its two neighbouring solids. In rev-vdW-DF2's tests of this slab with Cl, CO and an adatom, a finer k-mesh than the energies' moved an energy of adsorption by up to 0.01 eV (0.8%), a wider cell (where the site was the same) by 0.009 eV (0.7%), and more held layers by 0.03 eV (2.3%), where the percentages are of those energies' mean size.", "method": "Plane-wave PAW DFT in our DFT code. rev-vdW-DF2 made the structures and vibrations, from starts that learned potentials proposed, and r²SCAN+rVV10, optB88-vdW and RPBE are single points on those structures. optB88-vdW is close kin to rev-vdW-DF2, so their agreement shows little. RPBE has no dispersion, so it binds large fragments too weakly, to the slab and to each other. A star marks what is adsorbed. Energies are electronic, with no zero-point energy unless they say so. PET-MAD ran with D3 dispersion. The slab is Ni56Si64, with its lowest 68 atoms held, in a cell of 1.54 nm² by 27.5 Å, with a dipole correction. Its k-mesh is 2×2 shifted for structures and 3×3 shifted for energies, which are extrapolated from a Gaussian smearing of 0.2 eV. Each energy had a search for lower electronic states. rev-vdW-DF2's also tested for a magnet, and the other methods have spin only where it found one. In a bond or a structure the slab's atoms are marked (s) and the layer's (l), and z is from the slab's highest atom under the layer alone. Atoms count as bonded within 1.22 times the sum of their covalent radii plus 0.1 Å, and hollows of different stacking aren't told apart. Wavenumbers are with the slab held still, so by the reduced mass the stretch of a bond to one of its atoms is too low, by up to about half where that atom is much the lighter. The layer is held still too, so the stretch of a heavy atom's bond to one of its light atoms can be several times too low. The layer's copies are spectators, and whatever the equation names is added to them. Every structure has that same count, which stay whole on the slab but are arranged anew, and its energy is taken against the layer alone, as its own search arranged it, which needn't be the lowest way. What is added can squeeze the spectators into the rest of a small cell, which can cost more than on a wide face at this coverage. Only a metal atom that is added, bare or in a complex, may bond to spectators, and not if one of its ligands is their like. Any other bond to one counts as another species, and so as another step. Whether such a layer would form, or last at a process's temperature, isn't tested here.", "the_layer_alone_in_rev-vdW-DF2": {"copies_by_their_bonds": {"C to 1 Si (×3)": 3}}, "known_errors": ["Against 9 binding energies of H, O and small molecules on Ru, Rh and Ir, derived from measurements, the mean absolute error was 0.33 eV (29% of the mean size) in rev-vdW-DF2, 0.49 (43%) in r²SCAN+rVV10, 0.33 (29%) in optB88-vdW and 0.29 (25%) in RPBE. In rev-vdW-DF2, all of them were too strong. RPBE's error is mostly that of NH₃ and two alkanes, which it binds too weakly or not at all. In rev-vdW-DF2, 7 differences between them of over 0.2 eV (0.61 on average) were 25% off, and 100% had the right sign. So rev-vdW-DF2 missed our pass mark (0.2 eV and 25%, with differences under 50% off and 85% right in sign). Trends between faces are barely tested. No measured case had a halogen, a precursor or a large ligand, or was on Mo or a compound.", "That check is of clean faces. Among spectators only two values were checked, water's binding among O on Ru and CO's barrier to burning among O on Rh (with 0.44 of a layer, against the measured 0.5), and the mean absolute error was 0.18 eV (20% of the mean size) in rev-vdW-DF2, 0.33 (37%) in r²SCAN+rVV10, 0.18 (21%) in optB88-vdW and 0.27 (30%) in RPBE. These are too few for a pass.", "A lower arrangement may exist. A fragment that is no step's reactant has seldom had such a start.", "Of 161 random states and tops on covered faces, a search twice as long from another seed found one lower by over 0.1 eV for 29 (18%), by 1.12 eV at most, and only a higher one for 25. It found one for 1 of the 2 that had none.", "In 14 random cases with no spin in the narrower cells, VASP's r²SCAN+rVV10 gave the saddles' heights over their two ends within 0.008 eV of this program's on average (1.0% of their mean size), and 0.04 eV at worst."], "search": "The learned potential PET-MAD relaxed 56 starts, and then 64 changes to the lowest. The starts brought the free molecule down onto the layer or into a hole in it, or took its poses from the clean face, so a lower form may lie behind a barrier. Some were set aside, as it broke up (2 starts). Another learned potential relaxed the lowest again. DFT relaxed 5 of the proposed structures.", "reaction": "SiH2I2(g) → SiH2I2*", "its_energy_eV": {"covered": {"rev-vdW-DF2": -1.0, "r²SCAN+rVV10": -1.15, "optB88-vdW": -0.93, "RPBE": 0.39, "range": "1.54 eV, 178% of their mean size (0.22 eV without RPBE)", "signs": "differ, but only by RPBE's"}}, "entrance": "PET-MAD pressed the molecule through the layer onto the slab and lifted it off in several ways, and DFT relaxed only the highest point of the lowest one or two, with the height of its centre held and springs that keep its bonds from stretching far, which can raise it. A point whose layer then moved by over 0.8 Å is passed over, so the easiest way in may be lower. It lay 6.0 Å from the slab, and at -0.20 eV against the free molecule in rev-vdW-DF2. So no clear barrier over the gas was seen, but the potential may hide one further in. The layer moved by up to 0.4 Å in that relaxation, so a point further in may lie higher.", "in_rev-vdW-DF2": {"bonded": "Si to 1 Ni and 1 Si; H to 1 Ni", "bonds_to_the_slab_Å": {"Si2–Ni(s)": [2.34], "Si2–Si(s)": [2.51], "H3–Ni(s)": [1.53]}, "own_bonds_Å": {"I1–Si2": 2.55, "Si2–H3": 1.8, "Si2–H4": 1.51, "Si2–I5": 2.61}, "bader_charge_e": -0.3, "bader_charges_e": {"I1": -0.48, "Si2": 1.55, "H3": -0.28, "H4": -0.6, "I5": -0.48}, "work_function_eV": {"the_layer_alone": 3.83, "with_it": 4.25}, "wavenumbers_cm-1": "19 26 35 57 59 95 201 259 305 441 551 677 725 1725 1980", "to_the_nearest_spectators_Å": ["H4–H(l) 2.10", "I5–H(l) 3.09", "I1–H(l) 3.14"], "structure_Å": "I1 0.00 0.00 3.54; Si2 -1.99 0.13 1.95; H3 -1.60 -1.51 1.30; H4 -2.58 1.52 2.00; I5 -3.82 -0.89 3.50; Ni(s) -2.00 -1.02 -0.09; Si(s) -0.61 0.90 0.00; H(l) -2.51 3.36 3.01; H(l) -6.68 -1.11 2.37; H(l) 2.50 1.51 2.38"}, "notes": ["So that value says nothing of the layer's effect, and isn't given."], "run_times": ["a search for a fragment's layers with the learned potential PET-MAD (200 atoms): 2,948 s on 16 vCPUs (AMD EPYC).", "anneals by molecular dynamics, and relaxations with a learned potential, and not DFT (168 atoms): 89 s on one shared H100.", "relaxations with a learned potential, and not DFT, 2 runs (168 to 173 atoms): 2 s each on one shared H100.", "rev-vdW-DF2 relaxation of a slab in our DFT code, 9 runs (168 to 173 atoms): 261 to 1,174 s each on 16 vCPUs (AMD EPYC, Intel Xeon).", "rev-vdW-DF2 single point on a slab in our DFT code, with a search for lower electronic states, 5 runs (168 to 173 atoms): 46 to 1,827 s each on 16 vCPUs (AMD EPYC, Intel Xeon).", "a search for a fragment's poses with the learned potential PET-MAD (125 atoms): 638 s on 16 vCPUs (Intel Xeon).", "a search for a fragment's poses among spectators with the learned potential PET-MAD (173 atoms): 2,284 s on 16 vCPUs (AMD EPYC).", "r²SCAN+rVV10 single point on a slab in our DFT code, with a search for lower electronic states, 4 runs (168 to 173 atoms): 307 to 950 s each on 16 vCPUs (AMD EPYC, Intel Xeon).", "optB88-vdW single point on a slab in our DFT code, with a search for lower electronic states, 4 runs (168 to 173 atoms): 120 to 266 s each on 16 vCPUs (AMD EPYC, Intel Xeon).", "RPBE single point on a slab in our DFT code, with a search for lower electronic states, 4 runs (168 to 173 atoms): 120 to 162 s each on 16 vCPUs (AMD EPYC, Intel Xeon).", "rev-vdW-DF2 force constants of an adsorbate by finite differences in our DFT code (173 atoms): 2,075 s on 16 vCPUs (Intel Xeon).", "rev-vdW-DF2 relaxation with a molecule's height held in our DFT code, with the learned potential PET-MAD choosing the steps, 2 runs (173 atoms): 366 to 586 s each on 16 vCPUs (Intel Xeon).", "a run of our DFT code that needed more memory (173 atoms): 324 s on 16 vCPUs (AMD EPYC).", "rev-vdW-DF2 single point on a slab in our DFT code, with a search for lower electronic states (173 atoms): 370 s on 32 vCPUs (AMD EPYC)."]}